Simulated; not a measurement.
{"formula": "CaAl9ZrO15(BO3)", "space_group": "P6_3/m", "property": "refractive index and optical absorption", "method": {"name": "r²SCAN by independent particles, moved to HSE06's gap, without excitons, local fields, phonons or spin–orbit coupling", "program": "dft", "known_error": "In our tests on 54 crystals with direct gaps over 1.2 eV, it missed the refractive index measured below the gap by 3% on average, while Abbe numbers were about a quarter too high, and absorption near the edge was often only half the measured."}, "notes": ["But for a few atoms, the crystal's cell is nearly 3 copies of a smaller one. The smaller cell's bands and phonon branches are folded into this one's zone, so a gap may be direct, or a state or mode lie at Γ, only by that folding.", "The onsets share the error of HSE06's gap. In our tests on 19 crystals other than halides to which it gave over 6 eV, HSE06 missed the measured gap, mostly an edge of absorption, by 0.65 eV on average, and was usually too narrow.", "The remaining notes are on the crystal's structure and ground state.", "The gap in r²SCAN is typically 20 to 30% too narrow, by our tests."], "structure": {"cell": {"a": 8.723, "c": 8.463}, "sites": [["Ca", "2b", 0, 0, 0], ["Al", "6h", 0.005, 0.3371, 0.25], ["Al", "12i", 0.0182, 0.3614, 0.5782], ["Zr", "2c", "1/3", "2/3", 0.25], ["B", "2d", "2/3", "1/3", 0.25], ["O", "6h", 0.1098, 0.781, 0.25], ["O", "6h", 0.5525, 0.3987, 0.25], ["O", "12i", 0.1071, 0.8071, 0.5821], ["O", "12i", 0.118, 0.5229, 0.0927]], "relaxed_in": "r²SCAN", "starting_structure": "a calculated one from the Materials Project"}, "values": {"refractive_index_at_long_wavelengths": 1.75, "electronic_permittivity": 3.07, "refractive_index_at_589_nm": 1.77, "refractive_index_at_589_nm_by_polarisation": {"across c": 1.78, "along c": 1.75}, "birefringence_at_long_wavelengths": 0.025, "birefringence_at_589_nm": 0.027, "abbe_number": 71, "onset_of_direct_absorption_at_1_per_μm_eV": 6.75, "onset_above_band_gap_eV": 0.07, "onset_of_direct_absorption_at_10_per_μm_eV": 7.29, "direct_absorption_at_589_nm_per_μm": 0, "efficiency_of_an_ideal_solar_cell_0.5_μm_thick_by_direct_absorption_percent": 0.0}, "measured": ["Measured: refractive index 1.816 (painite, at 589 nm, in the basal plane).", "Measured: refractive index 1.787 (painite, at 589 nm, along c).", "Measured: size of the birefringence 0.029 (painite, single crystal, at 589 nm)."], "ground_state": {"method": "r²SCAN", "program": "dft", "energy_above_hull_meV_per_atom": 0, "magnetic_order": "none"}, "notes_on_the_results": {"notes": ["Every transition is moved up by 1.22 eV, which makes the least direct gap 6.73 eV, as in HSE06. The band gap in HSE06 is 6.68 eV, and without phonons nothing is absorbed between the two.", "The transition across r²SCAN's least direct gap, at Γ, is allowed: its Kane energy 2|p|²/m is 1.82 eV, as a mean over polarisations (2.7 across c and 0.00 along c). That is summed over the 2 transitions within about 0.03 eV of the lowest.", "Some polarisation reaches 1 per μm at 6.74 eV, and at 6.91 eV all of them do, a spread of 0.17 eV. By axis, it is first reached at 6.74 eV across c and 6.91 eV along c.", "Up to 14 eV, the mean ε₂, smoothed, has peaks of 0.61 at 7.4 eV, 2.2 at 8.3 eV, 3.1 at 10.5 eV and 3.6 at 11.2 eV.", "The remaining notes are on the crystal's structure and ground state.", "The crystal's relaxation began in space group P6_3 with 60 atoms in the primitive cell, and ended within 0.03 Å of the higher symmetry of space group P6_3/m."]}, "run_times": {"this_property": ["HSE06 single point with band energies (60 atoms, 3×3×3 k-mesh, bands at 4 k-points): 46 s on 32 vCPUs (AMD EPYC).", "r²SCAN single point with independent-particle optics, 2 runs (60 atoms, 4×4×4 k-mesh): 22 s (1 k-point for the optics, 122 empty bands) and 13 min (168 empty bands) on 16 vCPUs (AMD EPYC).", "Together these used 4.1 vCPU-hours."]}}